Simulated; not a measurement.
{"material": "amorphous Si₂₅Te₅₀S₂₅", "nominal_atomic_percent": {"S": 25.0, "Si": 25.0, "Te": 50.0}, "how_its_cells_were_made": "A learned potential (a NEP) cooled 6 melts of about 100 atoms (starting temperature 1200 K) at 0.7 K/ps, under 0.3 GPa, and another, PET-MAD, annealed them. VASP, in r²SCAN+rVV10 without spin, then relaxed each glass's atoms and volume at 0 K. The melts were cooled under a load, which was chosen to bring six trial glasses near their measured densities. So fast a quench leaves more disorder than a real glass has, and the composition may really crystallise or unmix.", "cell": "Number 1 of 6. One cell's values scatter about the glass's.", "atoms_in_the_cell": {"S": 25, "Si": 25, "Te": 50}, "structure": {"method": "A learned potential's quench, last relaxed in r²SCAN+rVV10 by our DFT code.", "cubic_cell_side_angstrom": 14.996, "positions_angstrom": {"S": [[10.38, 4.07, 10.13], [13.52, 14.7, 13.51], [4.94, 7.53, 12.3], [13.17, 6.3, 9.83], [3.14, 0.54, 6.33], [12.56, 11.84, 7.74], [7.04, 3.15, 12.34], [0.42, 13.96, 8.59], [6.1, 14.89, 12.97], [0.01, 12.22, 5.62], [5.32, 6.03, 9.28], [6.96, 6.02, 2.7], [11.94, 13.84, 4.99], [12.94, 12.15, 11.18], [9.57, 3.84, 3.28], [11.11, 6.39, 12.36], [0.72, 10.75, 8.93], [11.25, 9.3, 10.17], [3.61, 8.77, 9.14], [5.47, 13.7, 4.14], [6.51, 14.65, 7.07], [9.33, 1.41, 13.76], [8.66, 12.39, 5.72], [13.52, 8.88, 12.45], [9.02, 4.84, 14.88]], "Si": [[5.22, 7.82, 8.09], [11.13, 2.39, 8.99], [3.06, 7.2, 13.29], [3.62, 9.71, 0.93], [4.68, 14.08, 6.11], [12.07, 4.93, 11.1], [14.15, 12.75, 12.85], [13.25, 13.79, 0.45], [4.06, 2.32, 7.15], [12.87, 12.02, 5.63], [6.93, 12.92, 13.27], [14.67, 12.16, 7.73], [12.29, 7.72, 11.14], [7.21, 8.17, 5.64], [12.03, 10.33, 11.89], [7.77, 1.11, 12.31], [8.14, 4.47, 1.82], [7.32, 14.0, 5.2], [7.95, 7.82, 2.07], [3.93, 7.12, 10.47], [1.55, 12.56, 9.75], [10.29, 5.74, 3.97], [8.05, 3.06, 14.23], [10.02, 13.23, 4.28], [5.7, 10.39, 14.93]], "Te": [[10.27, 10.52, 13.64], [13.41, 5.8, 14.62], [13.47, 8.31, 6.17], [5.86, 3.32, 5.66], [2.59, 11.11, 2.72], [1.76, 6.25, 11.37], [8.78, 0.32, 3.66], [2.15, 3.96, 7.33], [14.16, 1.49, 10.46], [1.57, 12.88, 12.22], [3.66, 3.7, 3.38], [12.58, 5.15, 4.95], [9.68, 2.04, 6.97], [10.45, 7.36, 2.02], [12.53, 2.42, 4.53], [3.82, 11.85, 6.82], [4.83, 7.27, 5.69], [3.65, 2.9, 13.39], [11.28, 0.37, 10.47], [3.31, 0.94, 2.19], [0.86, 7.97, 4.82], [12.97, 2.28, 1.82], [7.26, 9.28, 7.91], [5.36, 11.09, 12.52], [2.5, 2.12, 10.99], [7.28, 8.41, 14.73], [6.6, 2.59, 1.25], [10.35, 11.71, 2.28], [9.21, 6.67, 6.05], [10.79, 14.05, 0.9], [14.83, 14.95, 2.07], [13.46, 2.77, 8.12], [13.97, 11.43, 0.01], [0.16, 4.77, 1.43], [4.03, 12.77, 9.38], [2.26, 13.33, 1.07], [14.9, 7.44, 2.32], [9.2, 12.72, 12.1], [1.93, 9.29, 14.08], [3.44, 5.61, 0.25], [5.05, 2.15, 9.46], [12.17, 10.0, 4.31], [7.5, 3.39, 8.03], [3.83, 7.59, 2.23], [8.43, 0.13, 10.13], [6.77, 12.52, 0.78], [1.27, 3.44, 4.77], [13.69, 3.52, 12.5], [1.71, 1.64, 0.03], [7.36, 9.7, 3.63]]}}, "density": {"method": "The volume that VASP's r²SCAN+rVV10 gave after the learned potential's quench.", "known_error": "It was about 4% under the measured density in 32 chalcogenide glasses and films.", "g_per_cm3": 3.88}, "thermal_conductivity": {"method": "Calculated by the harmonic theory of Allen and Feldman, in r²SCAN+rVV10 without spin, by our plane-wave PAW DFT code. That relaxed the cell's atoms again at its volume, to 0.003 eV/Å, and found its force constants by perturbation theory, at 300 eV and Γ. They were interpolated to 4×4×4 wavevectors. The long-ranged forces of the Born charges are left out in this cell, where the filled and empty levels at that k-point, which may be a defect's, lie within 0.5 eV, and the levels there are smeared by 0.05 eV. A mode's diffusivity sums its couplings to the others by the heat flux, and we gave that sum's delta function a Gaussian's standard deviation of 0.43 meV, which is four spacings of the lower half of the modes. The modes have Bose–Einstein statistics, and the structure is frozen at every temperature. Anharmonicity, the long free paths of sound waves, any electrons' heat and a film's interfaces are left out.", "known_error": "It usually reads low, and it failed its check on changes. For about 35 chalcogenide glasses and films at room temperature, it gave a median of about 0.75 of the measured value, and 0.6 to 1.15 for eight in ten. Most bulk selenides read about 0.7, as did Ge₂Sb₂Te₅, the best-measured film, while one laboratory's films and two Te-rich glasses mostly read high. It followed the changes among bulk Ge–Ga–Se glasses, but among like tellurides it did worse than assuming none. Other temperatures are unchecked, and many such glasses soften or crystallise below 600 K.", "cautions": ["Some of these results are doubtful; see the notes after them."], "at_300_k_w_per_m_k": 0.119, "along_x_y_and_z_at_300_k_w_per_m_k": [0.109, 0.127, 0.122], "by_temperature_w_per_m_k": {"100 K": 0.109, "150 K": 0.114, "200 K": 0.117, "250 K": 0.118, "300 K": 0.119, "400 K": 0.12, "500 K": 0.121, "600 K": 0.121}, "notes_on_the_results": {"cautions": ["In this cell, some interpolated modes away from Γ are imaginary, and are left out."]}}, "run_times": ["r²SCAN+rVV10 relaxation, perturbation theory and Allen–Feldman sums in our DFT code (100 atoms): 723 s on 16 vCPUs (AMD EPYC)."]}